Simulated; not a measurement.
{"formula": "NaPtF5", "space_group": "C2/c", "property": "relaxed structure and formation energy", "method": {"name": "r²SCAN", "program": "our DFT code", "known_error": "On oxides and halides in our tests, it missed measured formation enthalpies by 0.07 eV per atom and volumes by 1% on average. Its competing phases and elements may have used any of our builds. Put on one zero, their energies agreed within 0.13 meV per atom in nine of ten, but about one magnetic run in fifty ended in another state."}, "notes": ["A learned potential took the relaxation's first steps, and DFT finished it. No distortion of lower symmetry was looked for, except any that an order of spins or orbitals brings, so the crystal may be unstable against one.", "The values with spin–orbit coupling rest on a further run, with no atom moved. All the others leave it out. In our tests on six compounds, our DFT code and VASP differed by 0.01 eV per atom on average in the coupling's effect on the formation energy.", "The hull is built from a list of measured and predicted phases of these elements, in the same method. Most of those were relaxed by a learned potential and then loosely by DFT, which in a few left the potential's cell as it was.", "In our tests the cohesive energies of 22 transition metals missed by 0.4 eV per atom on average, and a compound carries its elements' errors in proportion.", "A label such as F1 counts that element's sites, in the structure's order.", "The formation energy is relative to bcc Na, fcc Pt and F₂ molecules.", "Our list of phases has no other structure of this formula, so none was compared."], "caution": "Some of these results are doubtful; see the notes after them.", "structure": {"cell": {"a": 8.796, "b": 6.696, "c": 7.392, "beta": 112.22}, "sites": [["Na", "4e", 0, 0.4769, 0.25], ["Pt", "4a", 0, 0, 0], ["F", "4e", 0, 0.1018, 0.25], ["F", "8f", 0.0429, 0.2799, 0.974], ["F", "8f", 0.2301, 0.0617, 0.6277]], "relaxed_in": "r²SCAN", "before_relaxation": {"source": "a calculated one from the Alexandria database", "space_group": "C2/c", "cell": {"a": 9.057, "b": 6.839, "c": 7.569, "beta": 113.32}, "sites": [["Na", "4e", 0, 0.4802, 0.25], ["Pt", "4a", 0, 0, 0], ["F", "4e", 0, 0.0975, 0.25], ["F", "8f", 0.0367, 0.2801, 0.9751], ["F", "8f", 0.2305, 0.0532, 0.6278]]}}, "values": {"formation_energy_eV_per_atom": -1.957, "energy_above_hull_meV_per_atom": 39, "cohesive_energy_eV_per_atom": 3.55, "band_gap_eV": 0.88, "gap_is_direct": true, "least_direct_gap_eV": 0.88, "density_g_per_cm3": 5.16, "volume_Å3_per_atom": 14.39, "magnetic_order": "none", "formation_energy_with_spin_orbit_eV_per_atom": -1.981, "band_gap_with_spin_orbit_eV": 0.94, "least_direct_gap_with_spin_orbit_eV": 0.94, "dimensions_of_bonding": 3, "is_polar": false, "nearest_neighbours_Å": {"Pt–F": 1.93, "Na–F": 2.21}, "neighbours": {"Na": "7 F at 2.21 to 2.57 Å [distorted NaF₇ pentagonal bipyramid]", "Pt": "6 F (2 at 1.93, 2 at 1.94 and 2 at 1.97 Å) [PtF₆ octahedron, angles 80 to 100°]", "F1": "2 Pt at 1.97 Å (140° apart) and 1 Na at 2.51 Å", "F2": "1 Pt at 1.94 Å and 2 Na at 2.25 and 2.57 Å", "F3": "1 Pt at 1.93 Å and 1 Na at 2.21 Å"}, "shortest_distances_of_other_pairs_Å": {"Na–Pt": 3.69, "Pt–Pt": 3.7, "Na–Na": 3.71}, "lowest_mixture_of_other_formulas": [{"formula": "Na2PtF6", "space_group": "P321", "share_of_atoms": 0.643, "formation_energy_eV_per_atom": -2.306, "structure_is_from": "the Materials Project"}, {"formula": "PtF4", "space_group": "Fdd2", "share_of_atoms": 0.357, "formation_energy_eV_per_atom": -1.44, "structure_is_from": "the Materials Project"}], "energy_above_that_mixture_meV_per_atom": 39}, "notes_on_the_results": {"notes": ["Through its 7 F, Na shares edges with 2 Na and 2 Pt, and corners with 4 Pt. Through its 6 F, Pt shares edges with 2 Na, and corners with 4 Na and 2 Pt (Pt–F–Pt 140°).", "No moments survive from a start with parallel spins.", "The band gap is direct, at the zone-boundary point k = (1, 0, 0). Here k is in the reciprocal axes of the conventional cell.", "In our tests on compounds of Rh, Ir, Pd, Pt or Au with oxygen or a halogen, so narrow a gap in r²SCAN was typically 45 to 65% narrower than HSE06's, which may itself be too wide."]}, "run_times": {"relaxation_and_ground_state": ["The learned potential PET-MAD, first guess at the structure, which DFT may not use (14 atoms): 12 s on 4 vCPUs (AMD EPYC).", "Our DFT code, r²SCAN single point, 3 runs (14 atoms): from 18 s (48 k-points, spin-polarised) to 27 s (192 k-points) on 4 vCPUs (Intel Xeon), summing to 65 s.", "Our DFT code, r²SCAN single point (14 atoms, 240 k-points): 8 s on 16 vCPUs (Intel Xeon).", "Our DFT code, r²SCAN relaxation (14 atoms, 128 k-points, 7 steps): 14 s on 16 vCPUs (Intel Xeon).", "Our DFT code, r²SCAN single point with band energies (14 atoms, 147 k-points, bands at 179 k-points): 13 s on 16 vCPUs (Intel Xeon).", "Our DFT code, r²SCAN single point with band energies (14 atoms, 147 k-points, bands at 5 k-points): 28 s on 4 vCPUs (Intel Xeon).", "Our DFT code, r²SCAN+SOC single point with band energies (14 atoms, 60 k-points, bands at 11 k-points): 16 s on 16 vCPUs (Intel Xeon).", "Together these used 21 vCPU-minutes."]}}